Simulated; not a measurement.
{"formula": "La4Sb2TeS", "space_group": "Imma", "property": "Bader charges", "method": {"name": "r²SCAN+rVV10, with Bader's analysis of the density", "program": "our DFT code", "known_error": "In our tests on over 100 crystals, our DFT code's and VASP's mean charges of an element differed by 0.01 e in the median, and by about 0.3 e at most, in perchlorates, where our DFT code's match a calculation with all the electrons."}, "notes": ["A Bader charge is not an oxidation state: in a salt it's usually smaller, and in an alloy it also counts how the atoms share the space.", "Our own script averages the atoms' charges, and gives any maximum of the density on a bond between two like atoms of a non-metal or metalloid to those atoms.", "Electrons between the atoms, as in an electride, count as an atom's unless the density has a maximum there.", "The values leave out spin–orbit coupling."], "structure": {"cell": {"a": 8.98, "b": 9.006, "c": 12.722}, "sites": [["La", "8h", 0, 0.0041, 0.2571], ["La", "8i", 0.2379, 0.25, 0.4978], ["Sb", "4a", 0, 0, 0], ["Sb", "4c", 0.25, 0.25, 0.25], ["Te", "4d", 0.25, 0.25, 0.75], ["S", "4b", 0, 0, 0.5]], "relaxed_in": "r²SCAN+rVV10", "starting_structure": "a calculated one from the Alexandria database"}, "values": {"mean_charges_e": {"La": 1.57, "Sb": -1.67, "Te": -1.41, "S": -1.52}, "mean_basin_volumes_Å3": {"La": 24.2, "Sb": 43.2, "Te": 41.5, "S": 32.5}}, "ground_state": {"method": "r²SCAN+rVV10", "program": "our DFT code", "energy_above_hull_meV_per_atom": 61, "magnetic_order": "none"}, "run_times": {"this_property": ["Our DFT code, r²SCAN+rVV10 single point with Bader charges (16 atoms, 200 k-points): 42 s on 16 vCPUs (Intel Xeon)."]}}